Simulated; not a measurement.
{"material": "amorphous Si₉₂B₈ oxynitride with 92% N", "nominal_atomic_percent": {"B": 3.42, "N": 52.73, "O": 4.58, "Si": 39.27}, "how_its_cells_were_made": "The learned potential PET-MAD-S 1.6 cooled 6 melts of about 100 atoms (starting temperature 4000 to 4400 K) at 110 to 120 K/ps, with its pressure corrected to DFT's, to 45% of their starting temperature, and then to 300 K in a few ps. VASP, in r²SCAN+rVV10 without spin, then relaxed each glass's atoms and volume at 0 K. Springs kept the hot anions from pairing. So fast a quench leaves more disorder than a real glass has, and the composition may really crystallise or unmix.", "cell": "Number 3 of 6. One cell's values scatter about the glass's.", "atoms_in_the_cell": {"B": 3, "N": 53, "O": 5, "Si": 40}, "structure": {"method": "A learned potential's quench, last relaxed in r²SCAN+rVV10 by our DFT code.", "cubic_cell_side_angstrom": 10.277, "positions_angstrom": {"B": [[8.75, 5.16, 2.6], [4.34, 4.97, 0.22], [7.13, 3.68, 1.52]], "N": [[0.91, 6.02, 4.8], [8.76, 7.63, 4.45], [9.95, 3.22, 0.88], [8.93, 6.11, 9.36], [9.1, 0.73, 0.03], [5.99, 5.66, 5.36], [4.45, 3.71, 4.08], [7.4, 4.82, 2.4], [2.98, 0.56, 4.19], [1.9, 8.28, 3.36], [1.17, 7.17, 0.56], [2.06, 8.42, 5.86], [5.24, 8.67, 0.45], [5.95, 7.14, 2.86], [9.44, 2.42, 5.87], [5.81, 1.2, 10.12], [6.0, 8.42, 5.37], [3.76, 6.43, 4.66], [1.7, 3.3, 5.01], [5.22, 2.16, 7.58], [9.66, 4.09, 3.47], [1.17, 1.96, 2.72], [4.44, 10.09, 6.22], [9.59, 0.56, 7.49], [6.15, 2.79, 1.96], [2.45, 1.75, 7.06], [7.57, 7.37, 7.0], [8.67, 1.33, 2.75], [1.97, 6.72, 8.07], [7.31, 2.89, 4.53], [1.07, 9.41, 8.73], [10.05, 7.61, 6.91], [6.55, 4.88, 7.98], [4.58, 4.99, 1.67], [8.12, 10.2, 5.27], [10.05, 3.15, 8.71], [6.38, 6.26, 0.15], [9.25, 6.42, 2.06], [7.56, 3.74, 0.15], [3.69, 0.02, 8.85], [7.54, 9.13, 2.17], [3.82, 6.21, 9.95], [1.8, 1.77, 10.11], [6.28, 9.93, 8.21], [7.82, 2.25, 8.39], [8.68, 5.18, 5.88], [4.67, 3.78, 9.76], [3.86, 4.33, 6.8], [3.63, 2.4, 1.71], [5.83, 1.09, 4.01], [2.23, 9.95, 1.05], [0.62, 0.39, 4.85], [9.97, 9.03, 1.96]], "O": [[4.73, 9.29, 3.14], [8.83, 8.66, 9.14], [1.73, 4.66, 9.96], [5.03, 7.74, 8.11], [2.13, 4.63, 2.76]], "Si": [[2.17, 6.24, 9.6], [5.4, 7.06, 4.5], [8.87, 7.41, 8.13], [9.59, 0.64, 5.83], [2.23, 1.39, 1.47], [3.89, 0.98, 7.39], [1.86, 9.54, 4.59], [0.94, 3.24, 9.93], [9.72, 10.03, 8.96], [6.07, 5.83, 1.83], [2.6, 3.23, 6.46], [3.62, 3.93, 2.57], [9.27, 2.25, 7.55], [2.16, 0.11, 9.6], [8.78, 2.58, 9.9], [7.72, 8.5, 5.52], [6.45, 1.36, 8.45], [5.05, 2.47, 0.66], [5.08, 3.81, 8.05], [7.38, 5.17, 9.52], [8.79, 0.0, 1.58], [9.72, 6.59, 5.53], [8.82, 8.0, 2.75], [1.68, 1.66, 4.34], [1.37, 8.59, 1.72], [5.19, 9.98, 9.63], [5.11, 7.25, 9.7], [5.85, 8.69, 2.1], [8.69, 3.69, 5.02], [1.37, 8.1, 7.46], [9.88, 2.55, 2.4], [9.87, 6.57, 0.47], [1.07, 4.55, 3.98], [7.14, 5.72, 6.58], [5.46, 8.96, 7.03], [2.22, 7.17, 4.65], [4.44, 4.96, 5.3], [4.6, 0.04, 4.46], [5.83, 2.77, 3.67], [7.54, 1.14, 4.15]]}}, "density": {"method": "The volume that VASP's r²SCAN+rVV10 gave after the learned potential's quench.", "known_error": "It was 4% from the measured density (root mean square) in 45 oxide glasses and dense films.", "g_per_cm3": 3.03}, "thermal_conductivity": {"method": "Calculated by the harmonic theory of Allen and Feldman, in r²SCAN+rVV10 without spin, by our plane-wave PAW DFT code. That relaxed the cell's atoms again at its volume, to 0.003 eV/Å, and found its force constants by perturbation theory, at 500 eV and Γ. They were interpolated to 4×4×4 wavevectors, with the long-ranged forces of the Born charges. A mode's diffusivity sums its couplings to the others by the heat flux, and we gave that sum's delta function a Gaussian's standard deviation of 1.9 meV, which is four spacings of the lower half of the modes. The modes have Bose–Einstein statistics, and the structure is frozen at every temperature. Anharmonicity, the long free paths of sound waves, any electrons' heat and a film's interfaces are left out.", "known_error": "It usually reads low, and it failed its check on films. For about 55 bulk oxide glasses at room temperature, it gave a median 0.8 of the measured value, and 0.65 to 1.1 for eight in ten. About a quarter of those were measured as diffusivities, which we multiplied by our own heat capacities. For 19 oxide and nitride films the median was 0.8 too, but that range was 0.5 to 1.6, and it predicted the changes between one laboratory's films no better than assuming none. In–Zn and In–Ga–Zn oxides read 0.45 to 0.75, and no oxide of Hf or Zr could be checked. Other temperatures are nearly unchecked, and the cold values can be much lower still, as Si₃N₄'s was at 100 K.", "cautions": ["Some of these results are doubtful; see the notes after them."], "at_300_k_w_per_m_k": 1.47, "along_x_y_and_z_at_300_k_w_per_m_k": [1.43, 1.52, 1.46], "by_temperature_w_per_m_k": {"100 K": 0.519, "150 K": 0.855, "200 K": 1.12, "250 K": 1.32, "300 K": 1.47, "400 K": 1.68, "500 K": 1.8, "600 K": 1.88}, "notes_on_the_results": {"cautions": ["In this cell, halving or doubling the Gaussian changes the value at 100 K by 21%."]}}, "dielectric_response": {"method": "Perturbation theory in r²SCAN+rVV10 by our DFT code, on a shifted 2×2×2 mesh, with the ions' part from the harmonic modes at Γ. One soft mode can dominate that part in a cell.", "known_error": "These weren't themselves checked against measurements. In 356 oxide cells both constants were a median 2% above those of a method in VASP, whose static constant erred by about 25% against measured oxides. That one was 1.6 to 1.8 times too high for five of nine films with much La or Zr, and only 0.4 to 0.6 of the four highest measured constants, those of Nb₂O₅, SrTa₂O₆, LaLuO₃ and a bismuth borate.", "electronic_dielectric_constant": 4.06, "static_dielectric_constant": 8.21, "mean_born_charges_e": {"B": 2.19, "N": -2.42, "O": -2.11, "Si": 3.31}}, "run_times": ["r²SCAN+rVV10 relaxation, perturbation theory with a field and Allen–Feldman sums in our DFT code (101 atoms): 326 s on 16 vCPUs (AMD EPYC)."]}